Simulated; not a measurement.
{"series": "Zn0.67Mg0.33O with n Se on anion sites, in a cell of 48 formula units, stress-free", "what_changes": "the number n", "about": "These values are gathered from the members' own records, and the series may have further members that aren't given here. A pair of members is compared in the methods that have both. The methods disagree on it if two put it in opposite orders, each by more than any stated margin, and it's otherwise too close to tell if one is within that margin. Signs are counted likewise. A percentage is null where the mean size is within the margin. Agreement between methods doesn't show that they're right.", "quantities": [{"quantity": "the rock salt phase's energy over the wurtzite phase's, in meV per formula unit", "methods_and_checks": ["DFT, from structures that the learned potential PET-MAD proposed. Each semilocal functional has its own relaxations, and any other method is a single point on those of r²SCAN+rVV10. Rock salt's cations are always quasi-random. The nearest checks against measurements follow, for r²SCAN+rVV10. The dopant's share past which rock salt is lower than wurtzite, against where it first appears in films: 33% off on 4 values (mark 25%). This missed our marks. It's 49% against 35 to 40% in AlScN, 37% against 58% in ZnMgO, and 19% against 30% in AlCrN."], "members": [{"member": "n = 0 (Zn32Mg16O48)", "r²SCAN+rVV10": 15.5, "r²SCAN": 65.0, "PBEsol": 72.9, "LDA": 50.8, "HSE06": 116.6}, {"member": "n = 1 (Zn32Mg16O47Se)", "r²SCAN+rVV10": 53.9, "r²SCAN": 102.0, "PBEsol": 104.1, "LDA": 84.6, "HSE06": 152.2}, {"member": "n = 2 (Zn32Mg16O46Se2)", "r²SCAN+rVV10": 84.5, "r²SCAN": 131.3, "PBEsol": 128.1, "LDA": 110.8, "HSE06": 179.5}, {"member": "n = 4 (Zn32Mg16O44Se4)", "r²SCAN+rVV10": 139.6, "r²SCAN": 181.4, "PBEsol": 169.6, "LDA": 157.1, "HSE06": 224.0}], "agreement": {"margin": 2.0, "all methods": {"on_each_member's_sign": {"agree": 4, "disagree": 0}, "on_each_pair's_order": {"agree": 6, "disagree": 0}}, "r²SCAN against r²SCAN+rVV10": {"on_each_member's_sign": {"agree": 4, "disagree": 0}, "on_each_pair's_order": {"agree": 6, "disagree": 0}, "mean_difference": 46.6, "mean_absolute_difference_as_percent_of_the_mean_size": 63.4, "mean_absolute_difference_in_changes_between_members_as_percent_of_their_mean_size": 6.1}, "PBEsol against r²SCAN+rVV10": {"on_each_member's_sign": {"agree": 4, "disagree": 0}, "on_each_pair's_order": {"agree": 6, "disagree": 0}, "mean_difference": 45.3, "mean_absolute_difference_as_percent_of_the_mean_size": 61.7, "mean_absolute_difference_in_changes_between_members_as_percent_of_their_mean_size": 22.0}, "LDA against r²SCAN+rVV10": {"on_each_member's_sign": {"agree": 4, "disagree": 0}, "on_each_pair's_order": {"agree": 6, "disagree": 0}, "mean_difference": 27.4, "mean_absolute_difference_as_percent_of_the_mean_size": 37.4, "mean_absolute_difference_in_changes_between_members_as_percent_of_their_mean_size": 14.3}, "HSE06 against r²SCAN+rVV10": {"on_each_member's_sign": {"agree": 4, "disagree": 0}, "on_each_pair's_order": {"agree": 6, "disagree": 0}, "mean_difference": 94.7, "mean_absolute_difference_as_percent_of_the_mean_size": 129.1, "mean_absolute_difference_in_changes_between_members_as_percent_of_their_mean_size": 13.3}}}, {"quantity": "the wurtzite phase's gap, in eV", "methods_and_checks": ["DFT, from structures that the learned potential PET-MAD proposed. Each semilocal functional has its own relaxations, and any other method is a single point on those of r²SCAN+rVV10. The gap counts a defect's level. The nearest checks against measurements follow. The HSE06 gap, against AlScN, AlBN, AlYN and ZnMgO films: 12% off on 13 values (mark 10%); the changes are 39% off; 7 of 8 go the right way. This missed our marks."], "members": [{"member": "n = 0 (Zn32Mg16O48)", "r²SCAN+rVV10": 2.03, "r²SCAN": 2.07, "PBEsol": 1.48, "LDA": 1.59, "HSE06": 3.34}, {"member": "n = 1 (Zn32Mg16O47Se)", "r²SCAN+rVV10": 1.85, "r²SCAN": 1.88, "PBEsol": 1.3, "LDA": 1.39, "HSE06": 2.88}, {"member": "n = 2 (Zn32Mg16O46Se2)", "r²SCAN+rVV10": 1.8, "r²SCAN": 1.83, "PBEsol": 1.25, "LDA": 1.34, "HSE06": 2.82}, {"member": "n = 4 (Zn32Mg16O44Se4)", "r²SCAN+rVV10": 1.8, "r²SCAN": 1.83, "PBEsol": 1.24, "LDA": 1.32, "HSE06": 2.79}], "agreement": {"margin": 0.03, "all methods": {"on_each_member's_sign": {"agree": 4, "disagree": 0}, "on_each_pair's_order": {"agree": 5, "disagree": 0, "too_close_to_tell": 1}}, "r²SCAN against r²SCAN+rVV10": {"on_each_member's_sign": {"agree": 4, "disagree": 0}, "on_each_pair's_order": {"agree": 5, "disagree": 0, "too_close_to_tell": 1}, "mean_difference": 0.0325, "mean_absolute_difference_as_percent_of_the_mean_size": 1.7, "mean_absolute_difference_in_changes_between_members_as_percent_of_their_mean_size": 4.1}, "PBEsol against r²SCAN+rVV10": {"on_each_member's_sign": {"agree": 4, "disagree": 0}, "on_each_pair's_order": {"agree": 5, "disagree": 0, "too_close_to_tell": 1}, "mean_difference": -0.552, "mean_absolute_difference_as_percent_of_the_mean_size": 29.5, "mean_absolute_difference_in_changes_between_members_as_percent_of_their_mean_size": 4.1}, "LDA against r²SCAN+rVV10": {"on_each_member's_sign": {"agree": 4, "disagree": 0}, "on_each_pair's_order": {"agree": 5, "disagree": 0, "too_close_to_tell": 1}, "mean_difference": -0.46, "mean_absolute_difference_as_percent_of_the_mean_size": 24.6, "mean_absolute_difference_in_changes_between_members_as_percent_of_their_mean_size": 16.2}, "HSE06 against r²SCAN+rVV10": {"on_each_member's_sign": {"agree": 4, "disagree": 0}, "on_each_pair's_order": {"agree": 5, "disagree": 0, "too_close_to_tell": 1}, "mean_difference": 1.09, "mean_absolute_difference_as_percent_of_the_mean_size": 58.2, "mean_absolute_difference_in_changes_between_members_as_percent_of_their_mean_size": 131.1}}}, {"quantity": "the barrier to uniform reversal by the layered hexagonal structure, in meV per formula unit", "methods_and_checks": ["DFT, from structures that the learned potential PET-MAD proposed. Each semilocal functional has its own relaxations, and any other method is a single point on those of r²SCAN+rVV10. A barrier is its top over the starting state, so it leaves out the larger climb from any lower structure on the way. Barriers have no measured values. The nearest checks against measurements follow, for r²SCAN+rVV10. The steepest slope of a uniform reversal's energy against its polarisation, in stress-free cells, against alloy films' coercive fields: 4.0 times as large on 9 values (mark 50%). This missed our marks. In clamped AlScN it's 6 times. Films switch by nuclei and moving walls. That slope's relative changes, against those of coercive fields: the changes are 39% off; 12 of 14 go the right way. This met our marks."], "members": [{"member": "n = 0 (Zn32Mg16O48)", "r²SCAN+rVV10": 51.2, "r²SCAN": 59.8, "PBEsol": 59.3, "LDA": 56.4, "HSE06": 70.0}, {"member": "n = 1 (Zn32Mg16O47Se)", "r²SCAN+rVV10": 65.9, "r²SCAN": 75.6, "PBEsol": 75.0, "LDA": 71.8, "HSE06": 86.9}, {"member": "n = 2 (Zn32Mg16O46Se2)", "r²SCAN+rVV10": 77.5, "r²SCAN": 86.8, "PBEsol": 84.8, "LDA": 82.6, "HSE06": 98.6}, {"member": "n = 4 (Zn32Mg16O44Se4)", "r²SCAN+rVV10": 107.1, "r²SCAN": 114.4, "PBEsol": 110.7, "LDA": 110.8, "HSE06": 125.6}], "agreement": {"margin": 2.0, "all methods": {"on_each_member's_sign": {"agree": 4, "disagree": 0}, "on_each_pair's_order": {"agree": 6, "disagree": 0}}, "r²SCAN against r²SCAN+rVV10": {"on_each_member's_sign": {"agree": 4, "disagree": 0}, "on_each_pair's_order": {"agree": 6, "disagree": 0}, "mean_difference": 8.72, "mean_absolute_difference_as_percent_of_the_mean_size": 11.6, "mean_absolute_difference_in_changes_between_members_as_percent_of_their_mean_size": 4.4}, "PBEsol against r²SCAN+rVV10": {"on_each_member's_sign": {"agree": 4, "disagree": 0}, "on_each_pair's_order": {"agree": 6, "disagree": 0}, "mean_difference": 7.02, "mean_absolute_difference_as_percent_of_the_mean_size": 9.3, "mean_absolute_difference_in_changes_between_members_as_percent_of_their_mean_size": 9.6}, "LDA against r²SCAN+rVV10": {"on_each_member's_sign": {"agree": 4, "disagree": 0}, "on_each_pair's_order": {"agree": 6, "disagree": 0}, "mean_difference": 4.97, "mean_absolute_difference_as_percent_of_the_mean_size": 6.6, "mean_absolute_difference_in_changes_between_members_as_percent_of_their_mean_size": 3.7}, "HSE06 against r²SCAN+rVV10": {"on_each_member's_sign": {"agree": 4, "disagree": 0}, "on_each_pair's_order": {"agree": 6, "disagree": 0}, "mean_difference": 19.8, "mean_absolute_difference_as_percent_of_the_mean_size": 26.3, "mean_absolute_difference_in_changes_between_members_as_percent_of_their_mean_size": 5.6}}}, {"quantity": "the barrier on the lowest free path found, in meV per formula unit", "methods_and_checks": ["DFT, from structures that the learned potential PET-MAD proposed. Each semilocal functional has its own relaxations, and any other method is a single point on those of r²SCAN+rVV10. A barrier is its top over the starting state, so it leaves out the larger climb from any lower structure on the way. On a free path the rows of atoms needn't reverse in step, so its barrier depends on the cell's size. The main method is r²SCAN+rVV10. The other methods have only the saddle that is highest in the main one. Barriers have no measured values. The nearest checks against measurements follow, for r²SCAN+rVV10. The steepest slope of a uniform reversal's energy against its polarisation, in stress-free cells, against alloy films' coercive fields: 4.0 times as large on 9 values (mark 50%). This missed our marks. In clamped AlScN it's 6 times. Films switch by nuclei and moving walls. That slope's relative changes, against those of coercive fields: the changes are 39% off; 12 of 14 go the right way. This met our marks."], "members": [{"member": "n = 0 (Zn32Mg16O48)", "note": "Its rows are in step at its top.", "r²SCAN+rVV10": 51.1, "r²SCAN": 59.8, "PBEsol": 59.3, "LDA": 56.3, "HSE06": 70.0}, {"member": "n = 1 (Zn32Mg16O47Se)", "r²SCAN+rVV10": 61.8, "r²SCAN": 58.0, "PBEsol": 55.6, "LDA": 61.2, "HSE06": 53.7}, {"member": "n = 2 (Zn32Mg16O46Se2)", "r²SCAN+rVV10": 57.7, "r²SCAN": 53.2, "PBEsol": 51.5, "LDA": 56.5, "HSE06": 48.1}, {"member": "n = 4 (Zn32Mg16O44Se4)", "r²SCAN+rVV10": 54.3, "r²SCAN": 49.0, "PBEsol": 47.1, "LDA": 52.7, "HSE06": 43.6}], "agreement": {"margin": 2.0, "all methods": {"on_each_member's_sign": {"agree": 4, "disagree": 0}, "on_each_pair's_order": {"agree": 3, "disagree": 3}}, "r²SCAN against r²SCAN+rVV10": {"on_each_member's_sign": {"agree": 4, "disagree": 0}, "on_each_pair's_order": {"agree": 3, "disagree": 2, "too_close_to_tell": 1}, "mean_difference": -1.22, "mean_absolute_difference_as_percent_of_the_mean_size": 9.9, "mean_absolute_difference_in_changes_between_members_as_percent_of_their_mean_size": 120.3}, "PBEsol against r²SCAN+rVV10": {"on_each_member's_sign": {"agree": 4, "disagree": 0}, "on_each_pair's_order": {"agree": 3, "disagree": 3}, "mean_difference": -2.85, "mean_absolute_difference_as_percent_of_the_mean_size": 12.4, "mean_absolute_difference_in_changes_between_members_as_percent_of_their_mean_size": 130.1}, "LDA against r²SCAN+rVV10": {"on_each_member's_sign": {"agree": 4, "disagree": 0}, "on_each_pair's_order": {"agree": 4, "disagree": 1, "too_close_to_tell": 1}, "mean_difference": 0.45, "mean_absolute_difference_as_percent_of_the_mean_size": 3.8, "mean_absolute_difference_in_changes_between_members_as_percent_of_their_mean_size": 59.2}, "HSE06 against r²SCAN+rVV10": {"on_each_member's_sign": {"agree": 4, "disagree": 0}, "on_each_pair's_order": {"agree": 3, "disagree": 3}, "mean_difference": -2.37, "mean_absolute_difference_as_percent_of_the_mean_size": 21.0, "mean_absolute_difference_in_changes_between_members_as_percent_of_their_mean_size": 254.4}}}, {"quantity": "the polarisation that reverses by the layered hexagonal structure, in μC/cm²", "methods_and_checks": ["DFT, from structures that the learned potential PET-MAD proposed. Each semilocal functional has its own relaxations, and any other method is a single point on those of r²SCAN+rVV10. The nearest checks against measurements follow, for r²SCAN+rVV10. The polarisation, against the remanent one of AlScN, AlBN, AlYN, AlGdN, GaScN and ZnMgO films: 7% off on 15 values (mark 10%); the changes are 37% off; 6 of 6 go the right way. This met our marks."], "members": [{"member": "n = 0 (Zn32Mg16O48)", "r²SCAN+rVV10": 82.5, "r²SCAN": 82.2, "PBEsol": 82.6, "LDA": 84.9}, {"member": "n = 1 (Zn32Mg16O47Se)", "r²SCAN+rVV10": 80.5, "r²SCAN": 80.4, "PBEsol": 80.7, "LDA": 82.8}, {"member": "n = 2 (Zn32Mg16O46Se2)", "r²SCAN+rVV10": 79.7, "r²SCAN": 79.5, "PBEsol": 79.8, "LDA": 81.9}, {"member": "n = 4 (Zn32Mg16O44Se4)", "r²SCAN+rVV10": 78.8, "r²SCAN": 78.4, "PBEsol": 78.6, "LDA": 80.8}], "agreement": {"margin": 0.3, "all methods": {"on_each_member's_sign": {"agree": 4, "disagree": 0}, "on_each_pair's_order": {"agree": 6, "disagree": 0}}, "r²SCAN against r²SCAN+rVV10": {"on_each_member's_sign": {"agree": 4, "disagree": 0}, "on_each_pair's_order": {"agree": 6, "disagree": 0}, "mean_difference": -0.25, "mean_absolute_difference_as_percent_of_the_mean_size": 0.3, "mean_absolute_difference_in_changes_between_members_as_percent_of_their_mean_size": 8.4}, "PBEsol against r²SCAN+rVV10": {"on_each_member's_sign": {"agree": 4, "disagree": 0}, "on_each_pair's_order": {"agree": 6, "disagree": 0}, "mean_difference": 0.05, "mean_absolute_difference_as_percent_of_the_mean_size": 0.2, "mean_absolute_difference_in_changes_between_members_as_percent_of_their_mean_size": 10.1}, "LDA against r²SCAN+rVV10": {"on_each_member's_sign": {"agree": 4, "disagree": 0}, "on_each_pair's_order": {"agree": 6, "disagree": 0}, "mean_difference": 2.23, "mean_absolute_difference_as_percent_of_the_mean_size": 2.8, "mean_absolute_difference_in_changes_between_members_as_percent_of_their_mean_size": 10.9}}}]}